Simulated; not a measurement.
{"formula": "Y3Si2", "space_group": "P4/mbm", "property": "orbital make-up of the electronic states", "method": {"name": "r²SCAN, with Löwdin's projections of the states", "program": "our DFT code", "known_error": "In our tests on 61 crystals, our DFT code and VASP agreed within 0.05 eV on a centre and 1 point on a share nine times in ten, but another choice of orbitals often changes a share by 10 to 60% of itself, and typically moves a centre by 0.1 eV, or by 0.3 for an early metal's d and 0.7 for a metal's p."}, "notes": ["Our DFT code projects the states on free atoms' orbitals, made orthogonal by Löwdin's method, and our own script averages over energy, so counts and shares are approximate.", "A shell's centre is the mean energy of the middle 80% of its filled states, over all its element's atoms, and its marks are the means around their 10% and 90% points. Its count includes its share of the bonds, so a formally empty shell has one too.", "Energies are from the Fermi level, and states are counted down to −17 eV. A shell may have gaps between its marks, so its centre is a mean and needn't be a level. Weight in a distant band can pull a mark far out, and the centre too.", "Densities of states are of both spins, and are converged to about 5%, except beside narrow peaks and in dips. Those at the Fermi level are averaged over about 0.1 eV, so beside a steep edge they take in its tail.", "The rest of the states lies in shells that aren't named, such as most elements' outer s, or in no orbital, as between the atoms. Most metals' empty p shells aren't projected on, so their neighbours' counts and shares take in part of that weight.", "The d shell of Y is wide enough to take in part of the neighbours' states, so its weight in the filled states and at the Fermi level can be too high."], "caution": "The crystal's structure or ground state is in some doubt; see the notes after the results.", "values": {"filled_shells": {"Y 4d": {"electrons_per_atom": 2.1, "centre_eV": -1.82, "lower_mark_eV": -5.8, "upper_mark_eV": -0.4}, "Si 3p": {"electrons_per_atom": 3.1, "centre_eV": -2.47, "lower_mark_eV": -4.8, "upper_mark_eV": -1.0}}, "states_at_the_fermi_level_per_eV_per_atom": 0.5, "mean_states_per_eV_per_atom_in_ranges_from_the_fermi_level": {"−1.5 to 0 eV": 0.63, "−0.3 to 0 eV": 0.46, "0 to 0.3 eV": 0.91, "0 to 1.5 eV": 0.65}, "shares_at_the_fermi_level_percent": {"Y 4d": 79, "Si 3p": 13, "the rest": 8}, "states_at_the_fermi_level_per_eV_per_atom_of_its_element": {"Y 4d": 0.65, "Si 3p": 0.16}}, "structure": {"cell": {"a": 7.503, "c": 4.238}, "sites": [["Y", "2a", 0, 0, 0], ["Y", "4h", 0.1752, 0.6752, 0.5], ["Si", "4g", 0.3836, 0.8836, 0]], "relaxed_in": "r²SCAN", "starting_structure": "a calculated one from the Alexandria database"}, "ground_state": {"method": "r²SCAN", "program": "our DFT code", "energy_above_hull_meV_per_atom": 29, "magnetic_order": "ferromagnetic"}, "notes_on_the_results": {"notes": ["Within 1.5 eV of the Fermi level the density of states, per eV and atom and averaged over about 0.1 eV, is highest (1.17) at +0.30 eV. It stays above half of that from +0.03 to +0.88 eV. Within 1.5 eV of the Fermi level it is lowest (0.27) at +1.45 eV.", "The remaining notes are on the crystal's structure and ground state.", "DFT often gives a metal weak moments that the real one lacks, so this one's may not be real."]}, "run_times": {"this_property": ["Our DFT code, r²SCAN single point with density of states (10 atoms, 225 k-points, 1,296-point k-mesh for the density of states, spin-polarised): 32 s on 16 vCPUs (AMD EPYC)."]}}